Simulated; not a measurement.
{"material": "Pt₃Pb on diamond(001)", "family": "contacts to diamond", "design": {"semiconductor": "diamond", "face": "(001)", "contact": "Pt3Pb", "termination": null}, "name": "Pt₃Pb on diamond(001)", "semiconductor": "diamond", "semiconductor_face": "(001)", "contact": "Pt3Pb", "contact_structure": "relaxed from COD 1523554", "contact_space_group": "Pm-3m", "spin": "none, so any magnetic order is left out", "terminating_element": null, "segregated_element": null, "method": "Periodic cells of alternating semiconductor and contact, each with two interfaces and its own orientation of the contact, which takes the strain. The learned potential PET-MAD chose each cell's endings and arrangement. Our DFT code then relaxed all but the semiconductor's middle in r²SCAN (PAW, 480 eV). A barrier joins r²SCAN's Fermi level to the bulk's HSE06 band edges through the electrostatic potential in that middle, with spin–orbit coupling in the valence edge. It and the interface energy are means of the cell's two interfaces. The interface energy is against the bulk semiconductor and the strained contact, whose strain energy is the learned potential's, at the chemical potentials given, which are in the middle of any range that is left free, and against the pure element for any added atoms. That with no reservoir has each cell at the potentials that favour it least, of those that the two crystals allow. A relaxation has settled once its forces are under 0.12 eV/Å and the next step promises under 0.03 eV, or once they are under 0.35 eV/Å and two steps have gained under 0.03 eV.", "check_against_measurements": {"summary": "This method failed its comparison with measurements on such contacts. Against published hole barriers of 38 contacts on bare or terminated diamond, it was 0.62 eV off (root mean square), and 0.31 eV too high on average. The difference between two contacts or terminations was 0.66 eV off, which ties with the 0.67 eV of predicting none. Compounds and interface energies are unchecked. That comparison came before terminated faces were made to keep their order, and a rerun of most of those cases was no better. The calculated gap is 5.30 eV, against a measured 5.47 (as quoted by Baumann and Nemanich, Journal of Applied Physics 83, 2072, 1998). So these values are this method's, and aren't known to be a real contact's.", "properties": {}}, "notes": ["with one cell, the barrier is that of the arrangement found, and another search could give a different one", "every interface is clean and at 0 K; the search lets the outer 3 to 4 Å of each crystal mix, which for a reactive metal can take up most or all of the contact, as that may be only 11 Å thick", "the search is short and can miss the lowest arrangement, and the barriers have no image lowering or band bending", "the k-mesh is shifted to leave out the zone's centre, so states at a band's very edge aren't sampled; a negative barrier means that the Fermi level lies in the band, and its size is rough", "VASP supplied the band edges' small steps from the k-mesh to the true extrema, and the spin–orbit shift"], "electron_barrier_eV": 4.32, "hole_barrier_eV": 0.97, "hse06_band_gap_eV": 5.3, "interface_energy_J_per_m2": 3.55, "interface_energy_with_no_reservoir_J_per_m2": 3.63, "values_are": "means over the cells", "cells_without_a_result": 0, "barrier_standard_error_eV": 0.14, "barrier_standard_error_is": "from the 0.14 eV by which such a contact's cells usually scatter", "chemical_potentials_against_the_elements_eV": {"C": 0.0, "Pt": -0.08, "Pb": -0.24}, "cells": [{"contact_face": "(100)", "contact_strains_percent": [-2.7, -2.7], "area_angstrom2": 31.7, "formula": "C105Pb6Pt22", "electron_barrier_eV": 4.32, "hole_barrier_eV": 0.97, "interface_energy_J_per_m2": 3.55, "k_mesh": [6, 6, 1], "largest_force_eV_per_angstrom": 0.247, "relaxation_settled": true, "thickest_mixed_layer_angstrom": 0.0, "contact_atoms": 28, "contact_atoms_over_3.6_angstrom_from_the_semiconductors": 20, "structure_from_the_learned_potential": {"lattice_angstrom": [[2.518, 5.035, 0.0], [-5.035, 2.518, 0.0], [1.324, 0.633, 34.22]], "species": ["Pt", "Pt", "Pb", "Pb", "Pt", "Pt", "Pt", "Pt", "C", "C", "C", "C", "C", "C", "C", "C", "C", "C", "C", "C", "C", "C", "C", "C", "C", "C", "C", "C", "C", "C", "C", "C", "C", "C", "C", "C", "C", "C", "C", "C", "C", "C", "C", "C", "C", "C", "C", "C", "C", "C", "C", "C", "C", "C", "C", "C", "C", "C", "C", "C", "C", "C", "C", "C", "C", "C", "C", "C", "C", "C", "C", "C", "C", "C", "C", "C", "C", "C", "C", "C", "C", "C", "C", "C", "C", "C", "C", "C", "C", "C", "C", "C", "C", "C", "C", "C", "C", "C", "C", "C", "C", "C", "C", "C", "C", "C", "C", "C", "C", "C", "C", "C", "C", "Pt", "Pt", "Pt", "Pt", "Pb", "Pb", "Pt", "Pt", "Pt", "Pt", "Pt", "Pt", "Pt", "Pb", "Pt", "Pb", "Pt", "Pt", "Pt", "Pt"], "cartesian_positions_angstrom": [[-3.639, 4.063, -12.996], [0.474, 5.384, -12.967], [-1.034, 2.925, -12.802], [-2.216, 6.456, -12.449], [-0.068, 1.167, -10.519], [-2.484, 3.852, -10.481], [0.256, 3.793, -10.365], [-0.263, 6.263, -10.377], [-3.793, 3.767, -8.901], [-1.227, 3.771, -8.902], [-1.291, 1.245, -8.903], [1.664, 3.772, -8.829], [-1.658, 6.286, -8.831], [-1.255, 2.509, -8.057], [-3.723, 5.022, -8.03], [1.301, 5.039, -8.023], [-3.839, 2.516, -8.025], [-1.299, 5.02, -8.019], [0.003, 5.023, -7.152], [-2.533, 2.505, -7.149], [0.016, 2.527, -7.144], [-2.517, 4.982, -7.082], [-0.008, 0.043, -7.079], [0.004, 6.285, -6.258], [-0.003, 3.771, -6.245], [-2.528, 3.754, -6.217], [-2.512, 6.29, -6.219], [0.001, 1.278, -6.219], [-1.264, 1.264, -5.342], [-1.261, 3.765, -5.345], [-1.25, 6.29, -5.343], [1.26, 3.774, -5.345], [-3.781, 3.775, -5.328], [-1.258, 2.516, -4.451], [1.26, 5.033, -4.454], [-1.26, 5.03, -4.454], [-3.776, 2.514, -4.449], [1.26, 2.517, -4.447], [0.0, 5.036, -3.561], [-2.518, 2.518, -3.561], [-2.518, 5.036, -3.561], [0.0, 0.0, -3.561], [0.0, 2.518, -3.561], [0.0, 6.294, -2.67], [-2.518, 3.777, -2.67], [-2.518, 6.294, -2.67], [0.0, 1.259, -2.67], [0.0, 3.777, -2.67], [1.259, 3.777, -1.78], [-1.259, 1.259, -1.78], [-1.259, 3.777, -1.78], [-1.259, 6.294, -1.78], [-3.777, 3.777, -1.78], [1.259, 5.036, -0.89], [-1.259, 2.518, -0.89], [-1.259, 5.036, -0.89], [-3.777, 2.518, -0.89], [1.259, 2.518, -0.89], [-2.518, 5.036, 0.0], [0.0, 0.0, 0.0], [0.0, 2.518, 0.0], [0.0, 5.036, 0.0], [-2.518, 2.518, 0.0], [-2.518, 6.294, 0.89], [0.0, 1.259, 0.89], [0.0, 3.777, 0.89], [-2.518, 1.259, 0.89], [-2.518, 3.777, 0.89], [-1.259, 3.777, 1.78], [-1.259, 6.294, 1.78], [-3.777, 3.777, 1.78], [1.259, 3.777, 1.78], [-1.259, 1.259, 1.78], [-1.259, 5.036, 2.67], [-3.777, 2.518, 2.67], [1.259, 2.518, 2.67], [1.259, 5.036, 2.67], [-1.259, 2.518, 2.67], [0.0, 2.518, 3.561], [0.0, 5.036, 3.561], [-2.518, 2.518, 3.561], [-2.518, 5.036, 3.561], [0.0, 0.0, 3.561], [-2.518, 1.26, 4.446], [0.002, 3.776, 4.449], [-0.002, 1.259, 4.448], [-2.519, 6.291, 4.452], [-2.514, 3.778, 4.453], [-1.262, 1.256, 5.332], [-1.261, 6.298, 5.343], [1.252, 3.77, 5.342], [-1.247, 3.777, 5.343], [-3.776, 3.777, 5.343], [-1.236, 2.512, 6.215], [1.23, 5.033, 6.216], [-3.776, 2.521, 6.221], [-1.259, 5.036, 6.246], [1.265, 2.517, 6.251], [-2.472, 2.518, 7.076], [2.464, 5.034, 7.076], [0.014, 2.506, 7.142], [-0.014, 5.05, 7.146], [-2.512, 5.036, 7.15], [-2.532, 6.34, 8.019], [-2.508, 3.732, 8.016], [-2.511, 1.318, 8.024], [-0.004, 1.207, 8.023], [-0.0, 3.775, 8.054], [-3.774, 3.37, 8.831], [-1.26, 6.694, 8.824], [-1.266, 3.8, 8.896], [1.258, 3.755, 8.904], [-1.255, 1.274, 8.897], [-1.278, 5.291, 10.366], [-3.754, 4.788, 10.36], [1.343, 5.008, 10.483], [-1.342, 2.586, 10.523], [-3.596, 2.195, 12.441], [0.435, 3.539, 12.801], [-2.149, 4.541, 12.955], [-0.944, 1.11, 12.993], [-0.288, 5.367, 14.957], [-2.764, 6.625, 14.911], [-4.044, 4.099, 14.99], [-1.55, 2.839, 15.055], [-0.912, 0.954, 17.1], [0.355, 3.496, 17.108], [-2.164, 4.746, 17.113], [-3.429, 2.203, 17.108], [-0.282, 5.402, 19.308], [-2.793, 6.639, 19.232], [-4.046, 4.097, 19.16], [-1.54, 2.844, 19.252]]}, "structure_relaxed_in_r2scan": {"lattice_angstrom": [[2.518, 5.035, 0.0], [-5.035, 2.518, 0.0], [1.31, 0.506, 34.183]], "species": ["Pt", "Pt", "Pb", "Pb", "Pt", "Pt", "Pt", "Pt", "C", "C", "C", "C", "C", "C", "C", "C", "C", "C", "C", "C", "C", "C", "C", "C", "C", "C", "C", "C", "C", "C", "C", "C", "C", "C", "C", "C", "C", "C", "C", "C", "C", "C", "C", "C", "C", "C", "C", "C", "C", "C", "C", "C", "C", "C", "C", "C", "C", "C", "C", "C", "C", "C", "C", "C", "C", "C", "C", "C", "C", "C", "C", "C", "C", "C", "C", "C", "C", "C", "C", "C", "C", "C", "C", "C", "C", "C", "C", "C", "C", "C", "C", "C", "C", "C", "C", "C", "C", "C", "C", "C", "C", "C", "C", "C", "C", "C", "C", "C", "C", "C", "C", "C", "C", "Pt", "Pt", "Pt", "Pt", "Pb", "Pb", "Pt", "Pt", "Pt", "Pt", "Pt", "Pt", "Pt", "Pb", "Pt", "Pb", "Pt", "Pt", "Pt", "Pt"], "cartesian_positions_angstrom": [[-3.494, 4.149, -12.951], [0.545, 5.476, -12.89], [-0.919, 2.994, -12.874], [-2.107, 6.591, -12.623], [-0.066, 1.148, -10.526], [-2.519, 3.884, -10.475], [0.226, 3.794, -10.362], [-0.236, 6.272, -10.386], [-3.78, 3.783, -8.89], [-1.23, 3.776, -8.902], [-1.309, 1.247, -8.9], [1.653, 3.78, -8.828], [-1.639, 6.298, -8.826], [-1.258, 2.515, -8.061], [-3.726, 5.029, -8.019], [1.297, 5.048, -8.017], [-3.831, 2.53, -8.02], [-1.298, 5.021, -8.017], [-0.005, 5.042, -7.15], [-2.53, 2.506, -7.144], [0.011, 2.53, -7.141], [-2.513, 4.985, -7.078], [-0.004, 0.051, -7.08], [0.002, 6.295, -6.247], [-0.002, 3.784, -6.253], [-2.524, 3.752, -6.218], [-2.522, 6.296, -6.226], [0.004, 1.282, -6.219], [-1.259, 1.27, -5.34], [-1.257, 3.768, -5.346], [-1.262, 6.29, -5.346], [1.255, 3.776, -5.343], [-3.778, 3.774, -5.329], [-1.259, 2.52, -4.449], [1.257, 5.037, -4.454], [-1.257, 5.031, -4.454], [-3.777, 2.514, -4.449], [1.26, 2.517, -4.447], [0.0, 5.036, -3.561], [-2.518, 2.518, -3.561], [-2.518, 5.036, -3.561], [0.0, 0.0, -3.561], [0.0, 2.518, -3.561], [0.0, 6.294, -2.67], [-2.518, 3.777, -2.67], [-2.518, 6.294, -2.67], [0.0, 1.259, -2.67], [0.0, 3.777, -2.67], [1.259, 3.777, -1.78], [-1.259, 1.259, -1.78], [-1.259, 3.777, -1.78], [-1.259, 6.294, -1.78], [-3.777, 3.777, -1.78], [1.259, 5.036, -0.89], [-1.259, 2.518, -0.89], [-1.259, 5.036, -0.89], [-3.777, 2.518, -0.89], [1.259, 2.518, -0.89], [-2.518, 5.036, 0.0], [0.0, 0.0, 0.0], [0.0, 2.518, 0.0], [0.0, 5.036, 0.0], [-2.518, 2.518, 0.0], [-2.518, 6.294, 0.89], [0.0, 1.259, 0.89], [0.0, 3.777, 0.89], [-2.518, 1.259, 0.89], [-2.518, 3.777, 0.89], [-1.259, 3.777, 1.78], [-1.259, 6.294, 1.78], [-3.777, 3.777, 1.78], [1.259, 3.777, 1.78], [-1.259, 1.259, 1.78], [-1.259, 5.036, 2.67], [-3.777, 2.518, 2.67], [1.259, 2.518, 2.67], [1.259, 5.036, 2.67], [-1.259, 2.518, 2.67], [0.0, 2.518, 3.561], [0.0, 5.036, 3.561], [-2.518, 2.518, 3.561], [-2.518, 5.036, 3.561], [0.0, 0.0, 3.561], [-2.518, 1.26, 4.448], [-0.003, 3.776, 4.449], [0.002, 1.258, 4.449], [-2.52, 6.293, 4.454], [-2.518, 3.778, 4.455], [-1.259, 1.261, 5.33], [-1.259, 6.289, 5.344], [1.248, 3.779, 5.34], [-1.252, 3.778, 5.343], [-3.777, 3.775, 5.348], [-1.236, 2.514, 6.22], [1.233, 5.042, 6.218], [-3.776, 2.512, 6.224], [-1.263, 5.031, 6.252], [1.259, 2.523, 6.245], [-2.468, 2.524, 7.079], [2.466, 5.033, 7.077], [0.012, 2.505, 7.142], [-0.013, 5.051, 7.145], [-2.522, 5.037, 7.147], [-2.533, 6.332, 8.012], [-2.505, 3.739, 8.018], [-2.511, 1.317, 8.021], [-0.008, 1.208, 8.021], [-0.003, 3.776, 8.059], [-3.775, 3.383, 8.827], [-1.261, 6.675, 8.828], [-1.269, 3.826, 8.9], [1.258, 3.746, 8.9], [-1.257, 1.263, 8.889], [-1.284, 5.27, 10.384], [-3.761, 4.807, 10.363], [1.365, 5.034, 10.474], [-1.373, 2.579, 10.523], [-3.489, 2.129, 12.613], [0.46, 3.445, 12.877], [-2.089, 4.516, 12.893], [-0.9, 0.991, 12.946], [-0.215, 5.29, 15.03], [-2.658, 6.609, 14.866], [-3.984, 4.095, 15.007], [-1.516, 2.775, 15.047], [-0.85, 0.87, 17.091], [0.393, 3.44, 17.09], [-2.11, 4.784, 17.091], [-3.345, 2.201, 17.094], [-0.236, 5.417, 19.296], [-2.764, 6.606, 19.202], [-3.959, 4.037, 19.14], [-1.432, 2.828, 19.134]]}}], "notes_on_the_results": {"notes": ["the search could add or remove atoms at the chemical potentials given, as if from a reservoir, and the interface energy includes what that gained; had the two crystals been their only source, with pure elements left over, the same cells would give 3.63 J/m², or less if those elements reacted in turn"]}, "run_times": ["structure search with the learned potential PET-MAD (133 atoms): 956 s on 16 vCPUs (AMD EPYC).", "r²SCAN relaxation in our DFT code (133 atoms): 456 s on 16 vCPUs (Intel Xeon).", "r²SCAN single point in our DFT code (133 atoms): 272 s on 16 vCPUs (AMD EPYC)."]}